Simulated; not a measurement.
{"formula": "PdAuSn6", "space_group": "C2/m", "property": "relaxed structure and formation energy", "method": {"name": "r²SCAN", "program": "dft", "known_error": "On alloys and other crystals with few anions or none in our tests, it missed measured formation enthalpies by 0.05 eV per atom and volumes by 1.5% on average. Its competing phases and elements may have used any of our builds. Put on one zero, their energies agreed within 0.13 meV per atom in nine of ten, but about one magnetic run in fifty ended in another state."}, "notes": ["The values with spin–orbit coupling rest on a further run, with no atom moved. All the others leave it out.", "The hull is built from a list of measured and predicted phases of these elements, in the same method. Most of those were relaxed by a learned potential and then loosely by DFT, which in a few left the potential's cell as it was.", "In our tests the cohesive energies of 22 transition metals missed by 0.4 eV per atom on average, and a compound carries its elements' errors in proportion.", "The states at the Fermi level are averaged over about 0.1 eV.", "A label such as Sn1 counts that element's sites, in the structure's order.", "The formation energy is relative to fcc Pd (ferromagnetic in r²SCAN, unlike the real metal; the moments lower that metal by about 10 meV per Pd atom), fcc Au and grey Sn.", "Our list of phases has no other structure of this formula, so none was compared.", "r²SCAN puts grey tin, the reference for Sn, about 0.1 eV per atom too far below white tin, the metal (against the real difference in Mehl et al., arXiv:2010.07168). So a metal's formation energy can be about 0.1 eV too high for each Sn atom, as our fit to measured intermetallics also finds, with a wide scatter. That changes its energy above the hull only where elemental Sn is a competing phase."], "structure": {"cell": {"a": 13.659, "b": 9.54, "c": 9.517, "beta": 135.61}, "sites": [["Pd", "4e", 0.25, 0.25, 0], ["Au", "4f", 0.25, 0.25, 0.5], ["Sn", "4i", 0.1578, 0, 0.9898], ["Sn", "4i", 0.1491, 0, 0.2945], ["Sn", "8j", 0.0028, 0.3437, 0.6584], ["Sn", "8j", 0.1562, 0.3457, 0.1488]], "relaxed_in": "r²SCAN", "before_relaxation": {"source": "a calculated one from the Alexandria database", "space_group": "C2/m", "cell": {"a": 12.59, "b": 9.765, "c": 9.501, "beta": 130.68}, "sites": [["Pd", "4e", 0.25, 0.25, 0], ["Au", "4f", 0.25, 0.25, 0.5], ["Sn", "4i", 0.1464, 0, 0.984], ["Sn", "4i", 0.1645, 0, 0.3181], ["Sn", "8j", 0.0195, 0.345, 0.6726], ["Sn", "8j", 0.1558, 0.3493, 0.1618]]}}, "values": {"formation_energy_eV_per_atom": -0.083, "energy_above_hull_meV_per_atom": 82, "cohesive_energy_eV_per_atom": 3.47, "band_gap_eV": 0.0, "states_at_fermi_level_per_eV_per_atom": 0.51, "unenhanced_sommerfeld_coefficient_mJ_per_K2_per_mol_of_atoms": 1.2, "density_g_per_cm3": 7.78, "volume_Å3_per_atom": 27.11, "magnetic_order": "none", "formation_energy_with_spin_orbit_eV_per_atom": -0.091, "band_gap_with_spin_orbit_eV": 0.0, "states_at_fermi_level_with_spin_orbit_per_eV_per_atom": 0.51, "dimensions_of_bonding": 3, "is_polar": false, "nearest_neighbours_Å": {"Pd–Sn": 2.66, "Au–Sn": 2.74}, "neighbours": {"Pd": "6 Sn (4 at 2.66 and 2 at 2.67 Å) [octahedron, angles 82 to 98°]", "Au": "6 Sn (2 at 2.74 and 4 at 2.75 Å) [octahedron, angles 82 to 98°]", "Sn1": "2 Pd at 2.67 Å (127° apart) and 2 Sn at 2.95 and 2.99 Å", "Sn2": "2 Au at 2.75 Å and 2 Sn at 2.95 and 2.99 Å", "Sn3": "1 Pd at 2.66 Å, 1 Au at 2.75 Å and 2 Sn at 2.96 and 2.98 Å", "Sn4": "1 Pd at 2.66 Å, 1 Au at 2.74 Å and 2 Sn at 2.94 and 2.99 Å"}, "lowest_mixture_of_other_formulas": [{"formula": "Sn", "share_of_atoms": 0.417}, {"formula": "PdAu2Sn4", "space_group": "C2/m", "share_of_atoms": 0.292, "formation_energy_eV_per_atom": -0.231, "structure_is_from": "Alexandria"}, {"formula": "Pd2AuSn4", "space_group": "R-3m", "share_of_atoms": 0.292, "formation_energy_eV_per_atom": -0.334, "structure_is_by_analogy": true}], "energy_above_that_mixture_meV_per_atom": 82}, "notes_on_the_results": {"notes": ["DFT reaches this structure both by itself and after a learned potential has taken the relaxation's first steps. No distortion of lower symmetry was looked for, except any that an order of spins or orbitals brings, so the crystal may be unstable against one.", "No moments survive from a start with parallel spins."]}, "run_times": {"relaxation_and_ground_state": ["The learned potential PET-MAD, first guess at the structure, which DFT may not use (16 atoms): 10 s on 4 vCPUs (AMD EPYC).", "r²SCAN single point, 3 runs (16 atoms): from 20 s (72 k-points, light settings) to 24 s (3×3×3 k-mesh, spin-polarised) on 4 vCPUs (Intel Xeon), summing to 67 s.", "r²SCAN single point, 2 runs (16 atoms): 10 s (72 k-points, spin-polarised, light settings) and 27 s (6×6×6 k-mesh) on 16 vCPUs (Intel Xeon).", "r²SCAN relaxation, 3 runs (16 atoms): from 15 s (36 k-points, 7 steps) to 35 s (105 k-points, 7 steps) on 16 vCPUs (Intel Xeon), summing to 68 s.", "r²SCAN single point with band energies (16 atoms, 105 k-points, bands at 171 k-points): 56 s on 16 vCPUs (Intel Xeon).", "r²SCAN single point with density of states (16 atoms, 45 k-points, 360-point k-mesh for the density of states): 23 s on 16 vCPUs (Intel Xeon).", "r²SCAN+SOC single point with density of states (16 atoms, 45 k-points, 360-point k-mesh for the density of states): 39 s on 16 vCPUs (AMD EPYC).", "Together these used 65 vCPU-minutes."]}}